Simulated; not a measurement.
{"formula": "WPt6Ga", "space_group": "P4/mmm", "property": "electric field gradients and quadrupole couplings", "method": {"name": "r²SCAN", "program": "dft", "known_error": "These runs use the DFT code's usual PAW data, as the ground state did."}, "notes": ["The gradients are for atoms at rest. Vzz is the tensor's principal value of largest size. A coupling is the size of eQVzz/h, for the isotope's tabulated quadrupole moment Q (Stone, IAEA, INDC(NDS)-0833, 2021). A site's number counts its element's sites in the structure's order.", "Spin–orbit coupling is left out, which can move the gradients at and beside W and Pt. In our tests it moved some heavy elements' by next to nothing, and Bi's in Bi₂Se₃ by over half.", "The gradients are those of the magnetic state, whose order, uneven filling of the orbitals or slight distortion can give a site a gradient or an asymmetry that the structure's symmetry forbids. Where it makes a site's atoms differ, the largest is given. An NQR line leaves out the hyperfine field of that order, which would split it."], "caution": "Some of these results are doubtful; see the notes after them.", "structure": {"cell": {"a": 3.924, "c": 7.885}, "sites": [["W", "1a", 0, 0, 0], ["Pt", "1c", 0.5, 0.5, 0], ["Pt", "1d", 0.5, 0.5, 0.5], ["Pt", "4i", 0, 0.5, 0.2442], ["Ga", "1b", 0, 0, 0.5]], "relaxed_in": "r²SCAN", "starting_structure": "a calculated one from the Alexandria database"}, "values": {"sites": {"W": {"Vzz_1e21_V_per_m2": 0.95, "asymmetry": 0.0}, "Pt1": {"Vzz_1e21_V_per_m2": -3.69, "asymmetry": 0.0, "Vzz_axis": "along c"}, "Pt2": {"Vzz_1e21_V_per_m2": -15.6, "asymmetry": 0.0, "Vzz_axis": "along c"}, "Pt3": {"Vzz_1e21_V_per_m2": -13.3, "asymmetry": 0.05, "Vzz_axis": "at right angles to c"}, "Ga": {"Vzz_1e21_V_per_m2": 0.84, "asymmetry": 0.0, "isotope": "69Ga", "quadrupole_coupling_size_MHz": 3.47, "highest_NQR_line_MHz": 1.74}}}, "ground_state": {"method": "r²SCAN", "program": "dft", "energy_above_hull_meV_per_atom": 60, "magnetic_order": "antiferromagnetic"}, "notes_on_the_results": {"notes": ["By Löwdin's projections in the DFT code, Pt1's d orbitals hold 8.91 electrons, and dxy + dx²−y² − (dxz + dyz)/2 − dz² is −0.10, with z along the axis of Vzz; Pt2's d orbitals hold 9.02 electrons, and dxy + dx²−y² − (dxz + dyz)/2 − dz² is +0.01, with z along the axis of Vzz; Pt3's d orbitals hold 8.96 electrons, and dxy + dx²−y² − (dxz + dyz)/2 − dz² is −0.05, with z along the axis of Vzz. These counts move charge from anions to cations, so they compare only between sites with like neighbours, and to about 0.03 electron. A positive imbalance makes Vzz more positive, but uneven p orbitals, which aren't counted, often outweigh it.", "The gradient at Pt1, Pt2 and Pt3 is what is left of large parts that cancel.", "At W and Ga, a coarser mesh of k-points may change the gradient by up to a quarter, or by 0.04 × 10²¹ V/m² where it is small.", "We haven't compared a gradient at W, Pt1, Pt2 and Pt3 with measurement, so the known error doesn't cover it.", "The remaining notes are on the crystal's structure and ground state.", "Only some starts reach its moments, and DFT often gives such a metal moments that the real one lacks, so this one's may not be real.", "The ground state leaves out spin–orbit coupling, which is strong on W, and can change or remove the moments, and with them the order and any gap."]}, "run_times": {"this_property": ["r²SCAN single point with electric field gradients (16 atoms, 768 k-points, spin-polarised): 66 s on 16 vCPUs (Intel Xeon).", "r²SCAN single point with electric field gradients on a coarser k-mesh as a check (16 atoms, 392 k-points, spin-polarised): 6.7 min on 4 vCPUs (Intel Xeon).", "r²SCAN single point (16 atoms, 392 k-points, spin-polarised): 39 s on 16 vCPUs (AMD EPYC).", "Together these used 55 vCPU-minutes."]}}